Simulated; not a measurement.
{"formula": "Sr2Mn3As2O2", "space_group": "I4/mmm", "property": "magnetocrystalline anisotropy and orbital moments", "method": {"name": "r²SCAN with spin–orbit coupling, in the projected form, by second variation, summed by tetrahedra", "program": "dft", "known_error": "On 20 ferromagnetic metals in our tests, given their measured structures and orders, it had the measured easy direction for 16 and the anisotropy constant within a factor of two for 10, but another order can reverse its sign. r²SCAN has no unique form for spins that can tilt. On 60 random magnets with small cells, in the DFT code but with smearing, older PAW data and coarser k-meshes, the spin–orbit part in its multicollinear form, which we trust less, differed from the projected form's by a median of 21%, and had the other sign for 6. In the projected form, second variation came within 10% of self-consistent runs for 56 of the 58 of those that had both."}, "notes": ["These values belong to the calculated collinear order, which may well not be the real one, and another order would have others.", "The anisotropy is for 0 K, and includes the dipolar energy. We haven't tested the orbital moments against measurements.", "The remaining notes are on the crystal's structure and ground state.", "r²SCAN can give a metal moments that are too large, or that the real one lacks, and can choose the wrong order.", "r²SCAN's large moments on Mn made several metals' volumes over 5% too large in our tests."], "caution": "The crystal's structure or ground state is in some doubt; see the notes after the results.", "values": {"anisotropy_constant_MJ_per_m3": 0.23, "anisotropy_energy_meV_per_magnetic_atom": 0.078, "easy_axis": "c", "hard_axis": "b", "direction_is_clear_of_the_k_point_error": true, "orbital_moments_μB": {"spins along c": {"Mn1": -0.003, "Mn2": 0.021}, "spins along a": {"Mn1": 0.002, "Mn2": 0.02}}}, "structure": {"cell": {"a": 4.113, "c": 18.816}, "sites": [["Sr", "4e", 0, 0, 0.4129], ["Mn", "2a", 0, 0, 0], ["Mn", "4d", 0, 0.5, 0.25], ["As", "4e", 0, 0, 0.1699], ["O", "4c", 0, 0.5, 0]], "relaxed_in": "r²SCAN", "starting_structure": "a calculated one from the Materials Project"}, "ground_state": {"method": "r²SCAN", "program": "dft", "energy_above_hull_meV_per_atom": 0, "magnetic_order": "antiferromagnetic"}, "notes_on_the_results": {"notes": ["In the calculated order, spins are opposed in all of the Mn2–Mn2 pairs at 2.91 Å and in none of the Mn1–Mn1 pairs at 4.11 Å. An element's sites are numbered as they come in the structure. The real crystal's pattern can be another.", "Spin–orbit coupling is added to the collinear state by second variation. In r²SCAN the spin moments within atomic spheres are Mn1 ±3.86, Mn2 ±3.87, O ±0.07 μB.", "The easiest direction is c. Spins along a cost 0.078 meV per magnetic atom more, and along b, the hardest, 0.097. The barrier between the first two is K = 0.235 MJ/m³, to within about 0.008 from the k-points and how they are summed. The order has less symmetry than the crystal, and these directions are for one of its domains.", "In meV per magnetic atom, the energy along a less that along c is made of +0.073 from spin–orbit coupling in second variation with smearing, +0.000 from removing the smearing and +0.004 from the dipolar fields between the atoms (without a sample's shape). Half the change in each element's spin–orbit energy is Sr +0.008, Mn +0.034, As +0.026, O +0.004. That splits what two elements cause together equally between them, and would add up to the first part if second order were exact.", "Orbital moments are means over a site's atoms, projected on orthogonalised (Löwdin) atomic orbitals, in second variation, and positive where parallel to the atom's spin.", "The dipolar part is summed over the spin density of the run without spin–orbit coupling. It leaves out each atom's field on itself, taking an atom to be all the points that lie nearest to it. With touching spheres as the atoms, it would be +0.017 meV per magnetic atom, in place of +0.004.", "In its projected form, r²SCAN sees the spin density only along the direction that is being tested, so a tilt of the spins away from that direction has no exchange field.", "The finest k-mesh has 1,344 points. The directions' energies are summed on it by tetrahedra, which have no smearing but converge more slowly with the k-mesh. The density, the spin and orbital moments and the elements' shares have a Gaussian smearing of 0.1 eV. The PAW data and the cutoff, of 594 eV, are the defaults of the DFT code.", "The remaining notes are on the crystal's structure and ground state.", "In its magnetic order, a distortion strains the crystal by up to 0.2%, which is averaged out in the structure that is given."]}, "run_times": {"this_property": ["r²SCAN single point (18 atoms, 168 k-points, spin-polarised): 2.5 min on 8 vCPUs (Intel Xeon).", "NumPy and SciPy, dipolar sum over the spin density: 28 s on 8 vCPUs (Intel Xeon).", "r²SCAN single point with force-theorem magnetic anisotropy, continued from the converged state (18 atoms, 168 k-points, 1,344-point k-mesh for the non-self-consistent bands, spin-polarised): 25 min on 8 vCPUs (Intel Xeon).", "Together these used 3.7 vCPU-hours."]}}